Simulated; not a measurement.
{"formula": "C12H16AuS8", "space_group": "P1", "property": "Mössbauer parameters", "of": {"nucleus": "197Au"}, "method": {"name": "r²SCAN+rVV10", "program": "dft", "known_error": "Those of linear gold(I) were 11 to 38% too small, and those of square-planar gold(III) up to 1.9 mm/s off, most of all where the measured one is near zero."}, "notes": ["Spin–orbit coupling is left out, which can move the gradients at and beside Au. In our tests it moved some heavy elements' by next to nothing, and Bi's in Bi₂Se₃ by over half.", "The line was fitted to shifts from −1.47 to +2.45 mm/s, so one outside that range may be further off."], "structure": {"cell": {"a": 6.847, "b": 7.673, "c": 9.256, "alpha": 71.81, "beta": 74.62, "gamma": 74.18}, "sites": [["Au", "1a", -0.0011, -0.001, -0.0007], ["C", "1a", 0.0761, 0.1768, 0.6335], ["C", "1a", 0.1697, 0.443, 0.1676], ["C", "1a", 0.2116, 0.3867, 0.3316], ["C", "1a", 0.2622, 0.1677, 0.6676], ["C", "1a", 0.4251, 0.2645, 0.3456], ["C", "1a", 0.4229, 0.5751, 0.7573], ["C", "1a", 0.5991, 0.3499, 0.2287], ["C", "1a", 0.6164, 0.6153, 0.6364], ["C", "1a", 0.7381, 0.823, 0.3293], ["C", "1a", 0.7345, 0.7218, 0.6852], ["C", "1a", 0.8007, 0.6147, 0.8397], ["C", "1a", 0.9161, 0.8311, 0.3662], ["H", "1a", 0.0076, 0.512, 0.1664], ["H", "1a", 0.1919, 0.5114, 0.3715], ["H", "1a", 0.2053, 0.3214, 0.1204], ["H", "1a", 0.2636, 0.5433, 0.0925], ["H", "1a", 0.3314, 0.7023, 0.7912], ["H", "1a", 0.3264, 0.5201, 0.7127], ["H", "1a", 0.4306, 0.1264, 0.3326], ["H", "1a", 0.4678, 0.4687, 0.8593], ["H", "1a", 0.5898, 0.3518, 0.1124], ["H", "1a", 0.5895, 0.4926, 0.2335], ["H", "1a", 0.6399, 0.86, 0.6924], ["H", "1a", 0.6666, 0.6223, 0.9342], ["H", "1a", 0.7499, 0.2647, 0.2504], ["H", "1a", 0.7168, 0.4844, 0.615], ["H", "1a", 0.9124, 0.6776, 0.8604], ["H", "1a", 0.8701, 0.4678, 0.842], ["S", "1a", 0.0109, 0.2597, 0.4515], ["S", "1a", 0.1216, 0.9111, 0.227], ["S", "1a", 0.3051, 0.0902, 0.8571], ["S", "1a", 0.482, 0.2301, 0.5358], ["S", "1a", 0.5229, 0.7474, 0.4579], ["S", "1a", 0.6977, 0.8971, 0.1393], ["S", "1a", 0.8706, 0.0986, 0.7734], ["S", "1a", 0.9757, 0.7597, 0.5499]], "relaxed_in": "r²SCAN+rVV10", "starting_structure": "a measured one from the Crystallography Open Database"}, "values": {"sites": {"Au": {"isomer_shift_mm_per_s": null, "quadrupole_splitting_mm_per_s": 2.06, "Vzz_1e21_V_per_m2": 18.6, "asymmetry": 0.52, "Vzz_axis": "at 89° to its shortest bond (to S)"}}}, "ground_state": {"method": "r²SCAN+rVV10", "program": "dft", "energy_above_hull_meV_per_atom": 115, "magnetic_order": "none"}, "notes_on_the_results": {"notes": ["The parameters are for atoms at rest. Velocities are for the γ ray of 77.3 keV. The splitting has the sign of eQVzz, for the ground level's tabulated quadrupole moment Q of +547 mb (Stone, IAEA, INDC(NDS)-0833, 2021).", "At Au the isomer shift comes out as +3.06 mm/s.", "By Löwdin's projections in the DFT code, Au's d orbitals hold 9.33 electrons, and dxy + dx²−y² − (dxz + dyz)/2 − dz² is −0.47, with z along the axis of Vzz. These counts move charge from anions to cations, so they compare only between sites with like neighbours, and to about 0.03 electron. A positive imbalance makes Vzz more positive, but uneven p orbitals, which aren't counted, often outweigh it.", "The isomer shift is against a source in Pt, from the density at the nucleus by a straight line that is fitted to the measured shifts of 12 sites. It misses those by nearly a fifth of their range, so the shift isn't given as a value.", "The remaining notes are on the crystal's structure and ground state.", "Its volume ends 6% smaller than in the measured structure from which it began. The calculation leaves out thermal and zero-point expansion.", "The ground state's Fermi level lies about 0.7 eV above a gap of about 0.7 eV, with 3 electrons between them for every 37 atoms, and about 0.4 eV below a gap of about 0.4 eV, with 1 hole between them for every 37 atoms."]}, "run_times": {"this_property": ["r²SCAN+rVV10 single point with electric field gradients (37 atoms, 240 k-points): 5.1 min on 4 vCPUs (Intel Xeon).", "r²SCAN+rVV10 single point with electric field gradients on a coarser k-mesh as a check (37 atoms, 120 k-points): 3.2 min on 4 vCPUs (Intel Xeon).", "r²SCAN+rVV10 single point (37 atoms, 240 k-points): 91 s on 16 vCPUs (AMD EPYC).", "Together these used 57 vCPU-minutes."]}}